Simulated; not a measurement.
{"formula": "C7H8O3S", "space_group": "P2_12_12_1", "property": "effective masses", "method": {"name": "r²SCAN+rVV10 without spin–orbit coupling or phonons, as the bare bands' conductivity masses, averaged over each edge's carriers at 300 K", "program": "The DFT code and BoltzTraP2 26.3.1"}, "notes": ["A carrier's mass is the harmonic mean over directions.", "The distance to the next band is the least at one k-point, among the states within 0.1 eV of the edge.", "Coordinates of k are in the reciprocal axes of the conventional cell.", "The remaining notes are on the crystal's structure and ground state.", "In a crystal of molecules, the gap in r²SCAN+rVV10 was typically 35 to 45% narrower than by G₀W₀ in our tests."], "structure": {"cell": {"a": 4.835, "b": 7.808, "c": 18.507}, "sites": [["C", "4a", -0.0024, 0.1092, 0.0801], ["C", "4a", 0.0213, 0.0532, 0.3656], ["C", "4a", 0.0559, 0.3871, 0.1207], ["C", "4a", 0.1467, 0.5516, 0.716], ["C", "4a", 0.1998, 0.9171, 0.596], ["C", "4a", 0.228, 0.672, 0.6666], ["C", "4a", 0.2391, 0.1533, 0.4027], ["H", "4a", -0.0159, 0.5595, 0.7556], ["H", "4a", 0.0605, 0.5439, 0.4696], ["H", "4a", 0.0734, 0.8683, 0.5516], ["H", "4a", 0.1293, 0.5624, 0.375], ["H", "4a", 0.0776, 0.9273, 0.9106], ["H", "4a", 0.1575, 0.0529, 0.6042], ["H", "4a", 0.2004, 0.7377, 0.8688], ["H", "4a", 0.1889, 0.7509, 0.9984], ["O", "4a", 0.0627, 0.7879, 0.431], ["O", "4a", 0.1217, 0.8326, 0.6622], ["O", "4a", 0.1448, 0.2125, 0.472], ["S", "4a", 0.1673, 0.6333, 0.2057]], "relaxed_in": "r²SCAN+rVV10", "starting_structure": "a measured one from the Crystallography Open Database"}, "values": {"electron_mass_mₑ": 6.1, "electron_masses_by_direction_mₑ": {"along a": 3.1, "along b": 7.0, "along c": 39}, "electron_density_of_states_mass_mₑ": 9.6, "effective_density_of_conduction_states_at_300_K_per_cm3": 7.4e+20, "conduction_bottom_at": "near k = (0.48, 0, 0)", "distance_to_the_next_conduction_band_eV": 0.0, "hole_mass_mₑ": 5.2, "hole_masses_by_direction_mₑ": {"along a": 2.2, "along b": 11, "along c": 40}, "hole_density_of_states_mass_mₑ": 7.3, "effective_density_of_valence_states_at_300_K_per_cm3": 5e+20, "valence_top_at": "zone-boundary point k = (0.5, 0, 0.5)", "distance_to_the_next_valence_band_eV": 0.0}, "ground_state": {"method": "r²SCAN+rVV10", "program": "dft", "energy_above_hull_meV_per_atom": 272, "magnetic_order": "none"}, "notes_on_the_results": {"notes": ["Two bands meet at the conduction bottom, to within 5 meV.", "The valence band comes within 0.02 eV of its top at a point near k = (0.48, 0, 0) too.", "Two bands meet at the valence top, to within 5 meV."], "on_the_method": {"known_error": "We have no test on crystals of molecules or on bands as narrow as its electrons' and holes', whose masses depend strongly on the functional, and whose real carriers often hop as small polarons."}}, "run_times": {"this_property": ["r²SCAN+rVV10 single point with band energies, 6 runs (76 atoms, 18 k-points): from 12 s (bands at 1 k-point) to 7.9 min (bands at 320 k-points) on 16 vCPUs, summing to 17 min.", "BoltzTraP2, band interpolation and Boltzmann transport (76 atoms, 12 bands, 259 irreducible k-points): 4 s on 4 vCPUs (AMD EPYC).", "Together these used 4.6 vCPU-hours."]}}